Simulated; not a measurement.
{"formula": "CaGaN", "space_group": "P4/nmm", "property": "electric field gradients and quadrupole couplings", "method": {"name": "r²SCAN", "program": "dft", "known_error": "In our tests on 74 crystals, 83 quadrupole couplings of various elements lay typically 10% from the measured ones, and within 25% four times in five, though small ones can be far off."}, "notes": ["The gradients are for atoms at rest. Vzz is the tensor's principal value of largest size. A coupling is the size of eQVzz/h, for the isotope's tabulated quadrupole moment Q (Stone, IAEA, INDC(NDS)-0833, 2021)."], "caution": "Some of these results are doubtful; see the notes after them.", "values": {"sites": {"Ca": {"Vzz_1e21_V_per_m2": 2.96, "asymmetry": 0.0, "isotope": "43Ca", "quadrupole_coupling_size_MHz": 2.92, "highest_NQR_line_MHz": 0.625}, "Ga": {"Vzz_1e21_V_per_m2": -19.3, "asymmetry": 0.0, "Vzz_axis": "along c (towards a neighbouring N)", "isotope": "69Ga", "quadrupole_coupling_size_MHz": 79.6, "highest_NQR_line_MHz": 39.8}, "N": {"Vzz_1e21_V_per_m2": 2.56, "asymmetry": 0.0, "isotope": "14N", "quadrupole_coupling_size_MHz": 1.27, "highest_NQR_line_MHz": 0.949}}}, "structure": {"origin_choice": 2, "cell": {"a": 3.562, "c": 7.504}, "sites": [["Ca", "2c", 0.25, 0.25, 0.1487], ["Ga", "2c", 0.25, 0.25, 0.5822], ["N", "2c", 0.25, 0.25, 0.8276]], "relaxed_in": "r²SCAN", "starting_structure": "a measured one from the Crystallography Open Database"}, "ground_state": {"method": "r²SCAN", "program": "dft", "energy_above_hull_meV_per_atom": 0, "magnetic_order": "none"}, "notes_on_the_results": {"notes": ["By Löwdin's projections, Ga's p orbital along the axis of Vzz holds 0.68 electrons, and the two across it 0.60 each on average. These counts move charge from anions to cations, so they compare only between sites with like neighbours, and to about 0.03 electron. So small an imbalance says little about the gradient.", "At Ca and N, a coarser mesh of k-points may change the gradient by up to a quarter, or by 0.04 × 10²¹ V/m² where it is small."]}, "run_times": {"this_property": ["r²SCAN single point with electric field gradients (6 atoms, 4,046 k-points): 4 s on 16 vCPUs (AMD EPYC).", "r²SCAN single point with electric field gradients (6 atoms, 1,960 k-points): 8 s on 4 vCPUs (AMD EPYC).", "r²SCAN single point (6 atoms, 968 k-points): 5 s on 4 vCPUs (AMD EPYC).", "Together these used 1.9 vCPU-minutes."]}}